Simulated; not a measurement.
{"formula": "Zn2Ga8Sn", "space_group": "Cmmm", "property": "electric field gradients and quadrupole couplings", "method": {"name": "r²SCAN", "program": "dft", "known_error": "In our tests on 74 crystals, 83 quadrupole couplings of various elements lay typically 10% from the measured ones, and within 25% four times in five, though small ones can be far off."}, "notes": ["The gradients are for atoms at rest. Vzz is the tensor's principal value of largest size. A coupling is the size of eQVzz/h, for the isotope's tabulated quadrupole moment Q (Stone, IAEA, INDC(NDS)-0833, 2021). A site's number counts its element's sites in the structure's order.", "Spin–orbit coupling is left out, which can move the gradients at and beside Sn. In our tests it moved some heavy elements' by next to nothing, and Bi's in Bi₂Se₃ by over half.", "The remaining notes are on the crystal's structure and ground state.", "r²SCAN puts grey tin, the reference for Sn, about 0.1 eV per atom too far below white tin, the metal (against the real difference in Mehl et al., arXiv:2010.07168). So a metal's formation energy can be about 0.1 eV too high for each Sn atom, as our fit to measured intermetallics also finds, with a wide scatter. That changes its energy above the hull only where elemental Sn is a competing phase."], "caution": "Some of these results are doubtful; see the notes after them.", "structure": {"cell": {"a": 8.215, "b": 13.801, "c": 3.91}, "sites": [["Zn", "4i", 0, 0.1524, 0], ["Ga", "4g", 0.1947, 0, 0], ["Ga", "4j", 0, 0.2773, 0.5], ["Ga", "8q", 0.2235, 0.1361, 0.5], ["Sn", "2c", 0.5, 0, 0.5]], "relaxed_in": "r²SCAN", "starting_structure": "a calculated one from the Alexandria database"}, "values": {"sites": {"Zn": {"Vzz_1e21_V_per_m2": 2.25, "asymmetry": 0.06, "isotope": "67Zn", "quadrupole_coupling_size_MHz": 6.63, "highest_NQR_line_MHz": 1.99}, "Ga1": {"Vzz_1e21_V_per_m2": 4.11, "asymmetry": 0.83, "Vzz_axis": "along a", "isotope": "69Ga", "quadrupole_coupling_size_MHz": 17.0, "highest_NQR_line_MHz": 9.42}, "Ga2": {"Vzz_1e21_V_per_m2": -5.21, "asymmetry": 0.84, "Vzz_axis": "along a", "isotope": "69Ga", "quadrupole_coupling_size_MHz": 21.5, "highest_NQR_line_MHz": 12.0}, "Ga3": {"Vzz_1e21_V_per_m2": -3.55, "asymmetry": 0.17, "Vzz_axis": "at 16° to its shortest bond (to Ga)", "isotope": "69Ga", "quadrupole_coupling_size_MHz": 14.7, "highest_NQR_line_MHz": 7.37}, "Sn": {"Vzz_1e21_V_per_m2": 3.07, "asymmetry": 0.27}}}, "ground_state": {"method": "r²SCAN", "program": "dft", "energy_above_hull_meV_per_atom": 124, "magnetic_order": "none"}, "notes_on_the_results": {"notes": ["At Ga1, a coarser mesh of k-points changes the gradient by 7%.", "By Löwdin's projections, Ga1's p orbital along the axis of Vzz holds 0.70 electrons, and the two across it 0.75 each on average; Ga2's p orbital along the axis of Vzz holds 0.77 electrons, and the two across it 0.76 each on average; Ga3's p orbital along the axis of Vzz holds 0.73 electrons, and the two across it 0.65 each on average. These counts move charge from anions to cations, so they compare only between sites with like neighbours, and to about 0.03 electron. In our tests an imbalance of under 0.2 electron followed the gradient poorly.", "At Zn and Sn, a coarser mesh of k-points may change the gradient by up to a quarter, or by 0.04 × 10²¹ V/m² where it is small.", "Where the asymmetry is near 1, Vzz's sign and axis say little.", "The remaining notes are on the crystal's structure and ground state.", "The crystal's relaxation began in space group C2/m with 11 atoms in the primitive cell, and ended within 0.03 Å of the higher symmetry of space group Cmmm."]}, "run_times": {"this_property": ["r²SCAN single point with electric field gradients, 2 runs (11 atoms): 15 s (396 k-points) and 26 s (896 k-points) on 16 vCPUs (Intel Xeon).", "r²SCAN single point (11 atoms, 384 k-points): 22 s on 16 vCPUs (Intel Xeon).", "Together these used 17 vCPU-minutes."]}}